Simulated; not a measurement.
{"material": "amorphous B₅₂Si₄₈ oxide", "nominal_atomic_percent": {"B": 18.98, "O": 63.5, "Si": 17.52}, "how_its_cells_were_made": "The learned potential PET-MAD-S 1.6 cooled 6 melts of about 100 atoms (starting temperature 3700 to 4500 K) at 100 to 120 K/ps, with its pressure corrected to DFT's, to 45% of their starting temperature, and then to 300 K in a few ps. VASP, in r²SCAN+rVV10 without spin, then relaxed each glass's atoms and volume at 0 K. Springs kept the hot anions from pairing. So fast a quench leaves more disorder than a real glass has, and the composition may really crystallise or unmix.", "cell": "Number 1 of 6. One cell's values scatter about the glass's.", "atoms_in_the_cell": {"B": 18, "O": 61, "Si": 17}, "structure": {"method": "A learned potential's quench, last relaxed in r²SCAN+rVV10 by our DFT code.", "cubic_cell_side_angstrom": 10.777, "positions_angstrom": {"B": [[8.18, 9.05, 7.73], [0.84, 3.75, 9.55], [2.82, 1.85, 2.4], [8.94, 9.03, 5.44], [3.1, 2.16, 6.74], [8.98, 3.27, 4.01], [10.48, 0.78, 7.8], [0.33, 4.18, 5.01], [0.05, 10.11, 3.9], [2.39, 2.74, 0.35], [10.65, 7.08, 8.29], [6.71, 10.24, 9.31], [2.3, 7.11, 7.23], [0.86, 6.21, 1.02], [1.2, 0.73, 5.72], [0.4, 10.47, 10.0], [4.17, 7.62, 5.89], [4.23, 8.77, 2.35]], "O": [[6.16, 1.08, 2.48], [7.46, 2.83, 9.18], [7.84, 2.29, 0.96], [9.03, 9.5, 6.74], [5.84, 8.01, 0.25], [10.31, 3.3, 4.33], [9.3, 8.48, 0.96], [6.91, 5.82, 5.99], [8.44, 2.11, 3.53], [4.46, 2.14, 6.85], [7.57, 7.84, 7.6], [5.52, 9.65, 8.95], [4.91, 9.6, 3.21], [10.11, 7.85, 9.31], [4.4, 7.42, 2.43], [7.03, 1.64, 6.85], [0.49, 0.09, 8.69], [2.45, 1.22, 5.99], [5.98, 5.6, 3.6], [2.44, 3.18, 7.39], [1.2, 5.15, 1.79], [2.07, 2.87, 2.91], [1.07, 7.43, 7.73], [6.7, 0.48, 10.2], [1.23, 2.76, 10.4], [7.91, 9.84, 8.8], [8.24, 4.4, 4.18], [10.38, 6.13, 0.47], [8.43, 10.71, 2.05], [5.56, 6.87, 8.98], [7.93, 8.15, 5.09], [5.64, 5.24, 0.26], [1.67, 4.8, 9.25], [1.33, 4.86, 4.38], [3.1, 8.06, 6.66], [0.12, 10.05, 2.52], [3.9, 6.75, 4.88], [2.71, 1.61, 1.05], [10.13, 0.02, 0.04], [2.86, 5.85, 7.27], [9.85, 6.05, 7.87], [5.44, 8.05, 6.12], [8.63, 3.73, 7.08], [7.96, 6.53, 10.43], [1.04, 0.02, 4.55], [3.4, 8.21, 9.81], [9.82, 9.41, 4.49], [10.43, 3.67, 8.89], [1.4, 9.7, 10.51], [0.25, 4.38, 6.34], [0.14, 0.97, 6.52], [3.34, 9.28, 1.44], [1.69, 7.28, 0.82], [5.56, 0.72, 4.94], [5.41, 2.66, 10.71], [5.99, 3.41, 5.16], [4.29, 4.33, 8.92], [3.63, 1.14, 3.2], [9.29, 1.31, 8.15], [3.23, 3.84, 0.43], [3.56, 5.0, 3.0]], "Si": [[2.87, 4.54, 8.18], [6.77, 4.77, 4.75], [9.39, 7.28, 10.67], [4.99, 8.28, 9.61], [2.42, 8.61, 0.27], [9.71, 9.99, 1.4], [6.93, 7.42, 6.17], [5.76, 1.99, 5.92], [4.49, 6.22, 3.48], [5.04, 0.42, 3.43], [2.05, 4.48, 2.98], [6.35, 6.56, 10.41], [9.98, 4.48, 7.54], [6.88, 2.05, 10.46], [4.67, 4.05, 10.48], [8.13, 2.35, 7.8], [7.74, 1.36, 2.28]]}}, "density": {"method": "The volume that VASP's r²SCAN+rVV10 gave after the learned potential's quench.", "known_error": "It was 4% from the measured density (root mean square) in 45 oxide glasses and dense films.", "g_per_cm3": 2.19}, "thermal_conductivity": {"method": "Calculated by the harmonic theory of Allen and Feldman, in r²SCAN+rVV10 without spin, by our plane-wave PAW DFT code. That relaxed the cell's atoms again at its volume, to 0.003 eV/Å, and found its force constants by perturbation theory, at 500 eV and Γ. They were interpolated to 4×4×4 wavevectors, with the long-ranged forces of the Born charges. A mode's diffusivity sums its couplings to the others by the heat flux, and we gave that sum's delta function a Gaussian's standard deviation of 1.9 meV, which is four spacings of the lower half of the modes. The modes have Bose–Einstein statistics, and the structure is frozen at every temperature. Anharmonicity, the long free paths of sound waves, any electrons' heat and a film's interfaces are left out.", "known_error": "It usually reads low, and it failed its check on films. For about 55 bulk oxide glasses at room temperature, it gave a median 0.8 of the measured value, and 0.65 to 1.1 for eight in ten. About a quarter of those were measured as diffusivities, which we multiplied by our own heat capacities. For 19 oxide and nitride films the median was 0.8 too, but that range was 0.5 to 1.6, and it predicted the changes between one laboratory's films no better than assuming none. In–Zn and In–Ga–Zn oxides read 0.45 to 0.75, and no oxide of Hf or Zr could be checked. Other temperatures are nearly unchecked, and the cold values can be much lower still, as Si₃N₄'s was at 100 K.", "at_300_k_w_per_m_k": 0.822, "along_x_y_and_z_at_300_k_w_per_m_k": [0.999, 0.726, 0.74], "by_temperature_w_per_m_k": {"100 K": 0.413, "150 K": 0.562, "200 K": 0.672, "250 K": 0.755, "300 K": 0.822, "400 K": 0.92, "500 K": 0.988, "600 K": 1.04}}, "dielectric_response": {"method": "Perturbation theory in r²SCAN+rVV10 by our DFT code, on a shifted 2×2×2 mesh, with the ions' part from the harmonic modes at Γ. One soft mode can dominate that part in a cell.", "known_error": "These weren't themselves checked against measurements. In 356 oxide cells both constants were a median 2% above those of a method in VASP, whose static constant erred by about 25% against measured oxides. That one was 1.6 to 1.8 times too high for five of nine films with much La or Zr, and only 0.4 to 0.6 of the four highest measured constants, those of Nb₂O₅, SrTa₂O₆, LaLuO₃ and a bismuth borate.", "electronic_dielectric_constant": 2.23, "static_dielectric_constant": 3.8, "mean_born_charges_e": {"B": 2.31, "O": -1.59, "Si": 3.26}}, "run_times": ["r²SCAN+rVV10 relaxation, perturbation theory with a field and Allen–Feldman sums in our DFT code (96 atoms): 360 s on 16 vCPUs (AMD EPYC)."]}